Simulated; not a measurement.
{"step": "Al(CH3CH(CH2)CH3)3* + RhCl(CO)2* → Al(CH3CH(CH2)CH3)3Cl* + Rh(CO)2*", "abbreviations": {"CH3CH(CH2)CH3": "isobutyl, C4H9"}, "face": "RhAl(110)", "about": "Part of a network of reactions for the thermal atomic layer deposition of RhAl on itself. The slab was cut from the crystal at rev-vdW-DF2's lattice (a = 2.990 Å), and is 6.4 Å thick, with its lowest 50% of atoms held and Al and Rh outermost. In rev-vdW-DF2 it had the lowest surface energy of 8 endings of 5 low-index faces that aren't polar, each in its smallest cell, at chemical potentials midway between those of the film's equilibria with its two neighbouring solids. In rev-vdW-DF2's tests of this slab with Cl, CO and an adatom, a finer k-mesh than the energies' moved an energy of adsorption by up to 0.04 eV (2.3%), a wider cell (where the site was the same) by 0.009 eV (0.5%), and more held layers by 0.06 eV (3.7%), where the percentages are of those energies' mean size.", "method": "Plane-wave PAW DFT in our DFT code. rev-vdW-DF2 made the structures and vibrations, from starts that learned potentials proposed, and r²SCAN+rVV10, optB88-vdW and RPBE are single points on those structures. optB88-vdW is close kin to rev-vdW-DF2, so their agreement shows little, and RPBE has no dispersion, so it binds large fragments too weakly. A star marks what is adsorbed. Each fragment is alone in its cell on a clean face, where a film that grows is crowded and rough. Energies are electronic, with no zero-point energy unless they say so. The slab is Al56Rh56, with its lowest 56 atoms held, in a cell of 1.77 nm² by 27.5 Å, with a dipole correction. Its k-mesh is 2×2 shifted for structures and 2×2 shifted for energies, which are extrapolated from a Gaussian smearing of 0.2 eV. Each energy had a search for lower electronic states. rev-vdW-DF2's also tested for a magnet, and the other methods have spin only where it found one. Wavenumbers are with the slab held still, so by the reduced mass the stretch of a bond to one of its atoms is too low, by up to about half where that atom is much the lighter. Reactants and products are each at their lowest found, and apart, from runs that aren't among those timed here. For a metal complex that any cycle doses, a whole silane, H2, O2, O3 and N2O, that is only among the forms in which it lands from the gas. Atoms count as bonded within 1.22 times the sum of their covalent radii plus 0.1 Å, and hollows of different stacking aren't told apart.", "search": "The learned potential PET-MAD began 36 scans and 80 guesses with the bonds half made, and refined the lowest. Another learned potential climbed from 32 copies of the lowest tops. DFT tried 1 of the lowest paths, and a lower one may exist. Moves between sites and conformers are taken to be faster than the step. One calculator jumped between all these structures, which is the likely cause of any warning on its trajectory's energy.", "known_errors": ["Against 15 barriers of small molecules on Ru, Rh, Ir and NiAl, derived from measurements (three are those of functionals that match molecular beams, one of them RPBE), the mean absolute error was 0.41 eV (46% of the mean size) in rev-vdW-DF2, 0.50 (55%) in r²SCAN+rVV10, 0.35 (39%) in optB88-vdW and 0.16 (18%) in RPBE. On average rev-vdW-DF2 put the 7 from the gas 0.56 eV (77%) too low, the 5 splittings on the surface 0.29 eV (31%) too low and the 3 recombinations 0.28 eV (22%) too high. In rev-vdW-DF2, 29 differences between them of over 0.2 eV (0.87 on average) were 58% off, and 86% had the right sign. So rev-vdW-DF2 missed our pass mark (0.2 eV and 25%, with differences under 50% off and 85% right in sign). RPBE met it. Trends between faces are barely tested. No measured case had a halogen, a precursor or a large ligand, or was on Mo or a silicide.", "In all 26 whole reactions that were checked against tabulated enthalpies (of metal halides, carbonyls and RuO₄), all four methods put the way from the gaseous precursor to the film too far uphill, by a mean 1.6 to 1.9 eV a molecule (47% to 57% of the mean size). Their spread doesn't show this error, and how it's shared among the steps is unknown.", "A random 162 steps were searched again on PET-MAD alone, about three times as hard and from another seed. In rev-vdW-DF2 its top was over 0.1 eV lower (about 14% of a typical barrier) in 24, and that much higher in 11. Only 10 of the lower ones were converged saddles that lead to the products, and those were at most 0.5 eV lower.", "As a test of the program alone, VASP made r²SCAN+rVV10 single points on the same structures for 1099 steps of smaller fragments without spin. Its barriers differed from our DFT code's by a mean 0.004 eV (0.6% of their mean size), and by at most 0.03."], "outcome": "On the lowest proposed path DFT couldn't converge this step's saddle, so the barrier is only an estimate, which may be too high or too low. The top is no stationary point: DFT relaxed it with its reacting coordinates held where PET-MAD's path was highest, and with springs on any other bond within the adsorbate that was about to part. Its distances from the slab were held too, as a first relaxation slid away from that point or was otherwise unsound. ", "reaction_energy_eV": {"rev-vdW-DF2": -0.36, "r²SCAN+rVV10": -0.32, "optB88-vdW": -0.48, "RPBE": -0.75, "range": "0.43 eV, 90% of their mean size (0.16 eV without RPBE)", "signs": "agree"}, "in_rev-vdW-DF2": {"apart": {"Al(CH3CH(CH2)CH3)3*": "Al to 1 Al and 2 Rh; H to 1 Rh (×2); C to 1 Rh", "RhCl(CO)2*": "Rh to 1 Al and 2 Rh; C to 1 Rh (×2); Cl to 1 Al and 1 Rh", "Al(CH3CH(CH2)CH3)3Cl*": "H to 1 Rh (×2); Cl to 1 Al", "Rh(CO)2*": "Rh to 2 Al and 2 Rh; C to 1 Rh (×2)"}, "at_the_top": {"bonds_to_the_slab_Å": {"Al1–Rh(s)": [2.77], "Al1–Al(s)": [3.09], "H4–Rh(s)": [1.99], "H32–Al(s)": [2.02], "Rh41–Al(s)": [2.36], "Rh41–Rh(s)": [2.76, 2.78], "C42–Rh(s)": [1.98], "C44–Rh(s)": [1.98], "Cl46–Al(s)": [2.29], "Cl46–Rh(s)": [2.6, 2.75]}, "own_bonds_Å": {"Al1–C2": 2.04, "C2–H4": 1.16, "C2–C5": 1.53, "C5–C7": 1.53, "C5–C11": 1.53, "Al1–C15": 2.02, "C15–C18": 1.54, "C18–C20": 1.53, "C18–C24": 1.53, "Al1–C28": 2.15, "C28–C31": 1.52, "C31–C33": 1.53, "C31–C37": 1.53, "Rh41–C42": 1.98, "C42–O43": 1.19, "Rh41–C44": 1.99, "C44–O45": 1.19, "Al1–Cl46": 2.69}, "bader_charge_e": -1.46, "bader_charges_e": {"Al1": 2.12, "C2": -0.6, "C5": 0.08, "C7": 0.02, "C11": 0.02, "C15": -0.64, "C18": 0.09, "C20": 0.01, "C24": 0.02, "C28": -0.51, "C31": 0.09, "C33": 0.02, "C37": 0.02, "Rh41": -0.25, "C42": 0.77, "O43": -1.11, "C44": 0.78, "O45": -1.1, "Cl46": -0.72}, "work_function_eV": {"clean": 5.02, "with_it": 4.88}, "d_band_centre_of_the_bonded_atoms_when_clean_eV": -1.62, "largest_move_of_a_slab_atom_Å": 0.23, "structure_Å": "Al1 0.00 0.00 2.54; C2 1.77 0.97 2.87; H3 1.64 2.07 2.97; H4 2.29 0.84 1.85; C5 2.79 0.51 3.92; H6 3.00 -0.56 3.78; C7 4.11 1.27 3.80; H8 4.86 0.91 4.53; H9 4.55 1.16 2.79; H10 3.96 2.35 3.97; C11 2.20 0.70 5.33; H12 1.27 0.12 5.46; H13 2.91 0.37 6.10; H14 1.97 1.76 5.51; C15 -1.67 -0.04 3.68; H16 -2.36 -0.71 3.14; H17 -1.25 -0.70 4.47; C18 -2.51 1.03 4.40; H19 -3.08 0.50 5.19; C20 -3.58 1.68 3.52; H21 -4.26 2.31 4.12; H22 -3.14 2.32 2.73; H23 -4.20 0.92 3.02; C24 -1.66 2.08 5.13; H25 -0.94 1.60 5.81; H26 -1.09 2.70 4.43; H27 -2.30 2.75 5.73; C28 0.76 -1.97 2.92; H29 1.80 -2.03 2.55; H30 0.84 -1.58 3.96; C31 0.16 -3.36 2.98; H32 -0.11 -3.70 1.94; C33 -1.16 -3.47 3.74; H34 -1.03 -3.13 4.79; H35 -1.50 -4.51 3.77; H36 -1.94 -2.86 3.28; C37 1.19 -4.39 3.44; H38 0.76 -5.41 3.43; H39 2.07 -4.39 2.78; H40 1.54 -4.17 4.46; Rh41 1.97 9.36 1.96; C42 -0.01 9.40 2.00; O43 -0.62 9.44 3.02; C44 2.57 11.26 2.00; O45 2.75 11.87 3.00; Cl46 -0.71 2.49 1.81; Al(s) 0.10 1.57 -0.12; Rh(s) 0.04 -0.94 -0.07; Rh(s) 2.53 0.77 -0.13; Al(s) 0.04 -3.57 -0.07; Al(s) 2.58 8.46 -0.13; Rh(s) 2.56 11.24 0.01; Rh(s) -0.03 9.39 0.02; Rh(s) 0.01 4.25 -0.17; Rh(s) -2.39 2.58 -0.17"}}, "notes": ["Whatever has over nine atoms other than H is in a wider cell than the rest. Each energy is taken against its own cell's clean slab."], "run_times": ["a search for a fragment's poses with the learned potential PET-MAD (152 atoms): 2,485 s on 16 vCPUs (Intel Xeon).", "a search for a step's saddles with the learned potential PET-MAD (158 atoms): 6,892 s on 16 vCPUs (AMD EPYC).", "rev-vdW-DF2 search for a saddle and its ends in our DFT code, with the learned potential PET-MAD choosing the steps (158 atoms): 2,596 s on 16 vCPUs (AMD EPYC).", "rev-vdW-DF2 relaxation of a slab in our DFT code (112 atoms): 67 s on 16 vCPUs (AMD EPYC).", "rev-vdW-DF2 single point on a slab in our DFT code, with a search for lower electronic states, 3 runs (112 to 158 atoms): 45 to 1,591 s each on 16 vCPUs (AMD EPYC, Intel Xeon).", "r²SCAN+rVV10 single point on a slab in our DFT code, with a search for lower electronic states, 2 runs (112 to 158 atoms): 139 to 250 s each on 16 vCPUs (AMD EPYC).", "optB88-vdW single point on a slab in our DFT code, with a search for lower electronic states, 2 runs (112 to 158 atoms): 38 to 97 s each on 16 vCPUs (AMD EPYC).", "RPBE single point on a slab in our DFT code, with a search for lower electronic states, 2 runs (112 to 158 atoms): 43 to 48 s each on 16 vCPUs (AMD EPYC).", "searches for saddles and their ends with a learned potential, and not DFT (158 atoms): 36 s on one shared H100.", "rev-vdW-DF2 relaxation of a held top in our DFT code, with the learned potential PET-MAD choosing the steps (158 atoms): 413 s on 16 vCPUs (Intel Xeon).", "rev-vdW-DF2 force constants of an adsorbate by finite differences in our DFT code, 8 runs (158 atoms): 922 to 2,847 s each on 16 vCPUs (AMD EPYC, Intel Xeon)."]}